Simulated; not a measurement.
{"formula": "KTlRuO4", "space_group": "P-1", "property": "Bader charges", "method": {"name": "r²SCAN+rVV10, with Bader's analysis of the density", "program": "our DFT code", "known_error": "In our tests on over 100 crystals, our DFT code's and VASP's mean charges of an element differed by 0.01 e in the median, and by about 0.3 e at most, in perchlorates, where our DFT code's match a calculation with all the electrons."}, "notes": ["Sites are numbered by element in the order of the structure's list, and are given only where an element's atoms differ by 0.05 e or more.", "A Bader charge is not an oxidation state: in a salt it's usually smaller, and in an alloy it also counts how the atoms share the space.", "Our own script averages the atoms' charges, and gives any maximum of the density on a bond between two like atoms of a non-metal or metalloid to those atoms.", "The values leave out spin–orbit coupling.", "The remaining notes are on the crystal's structure and ground state.", "Without a U, the gap in r²SCAN+rVV10 of a compound with moments on an open d shell can be several times too narrow.", "The magnetic orders were compared without spin–orbit coupling, which is strong on Ru, and can change which is lowest.", "r²SCAN+rVV10 can choose the wrong magnetic order, or give one to a crystal that really has none."], "caution": "The crystal's structure or ground state is in some doubt; see the notes after the results.", "structure": {"cell": {"a": 5.878, "b": 6.726, "c": 7.025, "alpha": 100.94, "beta": 114.12, "gamma": 105.05}, "sites": [["K", "2i", 0.0838, 0.2623, 0.3662], ["Tl", "2i", 0.3944, 0.2554, 0.019], ["Ru", "2i", 0.2588, 0.7848, 0.3139], ["O", "2i", 0.0681, 0.392, 0.7356], ["O", "2i", 0.1328, 0.8738, 0.0854], ["O", "2i", 0.3447, 0.9701, 0.5804], ["O", "2i", 0.4047, 0.5874, 0.2971]], "relaxed_in": "r²SCAN+rVV10", "starting_structure": "a calculated one from the Alexandria database"}, "values": {"mean_charges_e": {"K": 0.86, "Tl": 0.81, "Ru": 2.11, "O": -0.94}, "charges_of_unlike_sites_e": {"O1": -0.96, "O2": -0.9, "O3": -0.98, "O4": -0.93}, "mean_basin_volumes_Å3": {"K": 18.1, "Tl": 26.6, "Ru": 11.3, "O": 14.8}}, "ground_state": {"method": "r²SCAN+rVV10", "program": "our DFT code", "energy_above_hull_meV_per_atom": 52, "magnetic_order": "antiferromagnetic"}, "notes_on_the_results": {"notes": ["The remaining notes are on the crystal's structure and ground state.", "The crystal's relaxation began in space group P2_1/m with 14 atoms in the primitive cell, and didn't keep that symmetry.", "The pattern of the opposed spins is in doubt, since the order that was lowest in rougher runs seems to lack a change of structure by which the ground state gained."]}, "run_times": {"this_property": ["Our DFT code, r²SCAN+rVV10 single point with Bader charges (28 atoms, 100 k-points, spin-polarised): 2.3 min on 16 vCPUs (Intel Xeon)."]}}